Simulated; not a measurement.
{"formula": "Y2PdPt", "space_group": "Pmn2_1", "property": "orbital make-up of the electronic states", "method": {"name": "r²SCAN, with Löwdin's projections of the states", "program": "our DFT code", "known_error": "In our tests on 61 crystals, our DFT code and VASP agreed within 0.05 eV on a centre and 1 point on a share nine times in ten, but another choice of orbitals often changes a share by 10 to 60% of itself, and typically moves a centre by 0.1 eV, or by 0.3 for an early metal's d and 0.7 for a metal's p."}, "notes": ["Our DFT code projects the states on free atoms' orbitals, made orthogonal by Löwdin's method, and our own script averages over energy, so counts and shares are approximate.", "A shell's centre is the mean energy of the middle 80% of its filled states, over all its element's atoms, and its marks are the means around their 10% and 90% points. Its count includes its share of the bonds, so a formally empty shell has one too.", "Energies are from the Fermi level, and states are counted down to −12 eV, or −17 for Y 4d. A shell may have gaps between its marks, so its centre is a mean and needn't be a level. Weight in a distant band can pull a mark far out, and the centre too.", "Densities of states are of both spins, and are converged to about 5%, except beside narrow peaks and in dips. Those at the Fermi level are averaged over about 0.1 eV, so beside a steep edge they take in its tail.", "The rest of the states lies in shells that aren't named, such as most elements' outer s, or in no orbital, as between the atoms. Most metals' empty p shells aren't projected on, so their neighbours' counts and shares take in part of that weight.", "The d shell of Y is wide enough to take in part of the neighbours' states, so its weight in the filled states and at the Fermi level can be too high.", "These states are calculated without spin–orbit coupling, which would split Pt 5d."], "values": {"filled_shells": {"Y 4d": {"electrons_per_atom": 1.9, "centre_eV": -2.5, "lower_mark_eV": -4.7, "upper_mark_eV": -0.3}, "Pd 4d": {"electrons_per_atom": 9.3, "centre_eV": -3.37, "lower_mark_eV": -4.4, "upper_mark_eV": -2.4}, "Pt 5d": {"electrons_per_atom": 9.0, "centre_eV": -3.51, "lower_mark_eV": -4.4, "upper_mark_eV": -2.4}}, "states_at_the_fermi_level_per_eV_per_atom": 0.6, "mean_states_per_eV_per_atom_in_ranges_from_the_fermi_level": {"−1.5 to 0 eV": 0.37, "−0.3 to 0 eV": 0.53, "0 to 0.3 eV": 0.63, "0 to 1.5 eV": 0.7}, "shares_at_the_fermi_level_percent": {"Y 4d": 65, "Pt 5d": 5, "Pd 4d": 4, "the rest": 26}, "states_at_the_fermi_level_per_eV_per_atom_of_its_element": {"Y 4d": 0.78, "Pd 4d": 0.095, "Pt 5d": 0.11}}, "structure": {"cell": {"a": 4.538, "b": 7.035, "c": 5.544}, "sites": [["Y", "2a", 0, 0.0631, 0], ["Y", "2a", 0, 0.5694, 0.2161], ["Pd", "2a", 0, 0.7067, 0.7046], ["Pt", "2a", 0, 0.2102, 0.5101]], "relaxed_in": "r²SCAN", "starting_structure": "a calculated one from the Open Quantum Materials Database"}, "ground_state": {"method": "r²SCAN", "program": "our DFT code", "energy_above_hull_meV_per_atom": 0, "magnetic_order": "none"}, "notes_on_the_results": {"notes": ["Within 1.5 eV of the Fermi level the density of states, per eV and atom and averaged over about 0.1 eV, is highest (1.07) at +1.00 eV. It stays above half of that from −0.13 to +1.28 eV. Within 1.5 eV of the Fermi level it is lowest (0.080) at −1.25 eV."]}, "run_times": {"this_property": ["Our DFT code, r²SCAN single point with density of states (8 atoms, 280 k-points, 1,800-point k-mesh for the density of states): 48 s on 16 vCPUs (AMD EPYC)."]}}